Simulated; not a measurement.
{"formula": "La3NbO7", "space_group": "Cmcm", "property": "barrier to an ion's migration", "of": {"ion": "La", "charge": 3, "mechanism": "vacancy", "path": "the easiest"}, "method": {"name": "HSE06 in a supercell, on paths from nudged elastic bands in the learned potential PET-OMat", "program": "The DFT code, with UPET 0.3.1 and ASE 3.30 for the paths", "known_error": "In our tests on 21 barriers of charged defects in insulators, nearly all of them vacancies, HSE06 missed the measured one by 0.16 eV on average and was too low in 17, where r²SCAN missed by 0.13 eV; none of those had a charge of over 2, for which supercells err more."}, "notes": ["The barrier is the least energy, above the lowest form of one isolated vacancy, at which the hops that were found join into an endless path. The energy to make the vacancy, its binding to other defects, and zero-point motion are left out.", "The potential's own values come from structures that the learned potential PET-OMat relaxed and DFT didn't. The potential was trained on PBE, and has no notion of charge.", "HSE06 samples the supercell's whole zone with one special k-point.", "Within one search, any second potential only recalculates the energies, with no atom moved, and its figures aren't given here.", "An element's sites are numbered in the order in which the structure lists them.", "The search follows a limited number of forms and hops, and can miss a lower path.", "Fixed settings of the search for hops, unless a run says otherwise: BFGS relaxes the defect's forms to 0.015 eV/Å or for 150 steps, whichever comes first. A band starts with 5 to 9 images between its ends, and has springs of 1 eV/Å² and the improved tangent. FIRE moves it to 0.3 eV/Å or for 25 steps, and then, with its top image climbing and looser limits for the others, to 0.04 eV/Å or for 80 steps. A band that passes a resting place is split there. A top image that hasn't settled is then moved on its own, by BFGS. A hop is given up if its ends relax to other places, if over 0.12 eV/Å is left on its top image, or if an atom jumps over 2.2 Å between images. In a larger cell BFGS relaxes each form and saddle to 0.01 eV/Å or for 110 steps, with a saddle kept from moving along its band. Any band still running 120 minutes into the search is stopped, and so is any relaxation at 180 minutes.", "Fixed settings of DFT's correction of a hop: it takes up to 10 quasi-Newton steps, which start from the potential's force constants and move no atom over 0.2 Å. They end once the next is predicted to change the energy by under 0.02 eV, or 0.06 after the last that is allowed, and that change is added. A saddle whose first forces reach 0.15 eV/Å (rms) is also tested by a step off it, if any step is left. HSE06 takes its own such steps after the semilocal functional's, from that one's geometry and force constants wherever it has settled the cell.", "The remaining notes are on the crystal's structure and ground state.", "A measured crystal that otherwise matches it is reported with a distortion to a lower symmetry, which the calculated one lacks.", "In a wide-gap oxide of Ti, V, Nb, Ta, Mo or W, the gap in r²SCAN is typically 0 to 15% below the measured edge of absorption, by our tests."], "caution": "Some of these results are doubtful; see the notes after them.", "structure": {"cell": {"a": 11.195, "b": 7.56, "c": 7.785}, "sites": [["La", "4a", 0, 0, 0], ["La", "8g", 0.2258, 0.3004, 0.25], ["Nb", "4b", 0, 0.5, 0], ["O", "4c", 0, 0.4352, 0.25], ["O", "8g", 0.13, 0.0254, 0.25], ["O", "16h", 0.1244, 0.3148, 0.5339]], "relaxed_in": "r²SCAN", "starting_structure": "a calculated one from the Materials Project"}, "values": {"barrier_eV": 1.74, "path_crosses_the_crystal": "along c", "hops_calculated_in_DFT": [{"between": "La2 and La2", "length_Å": 4.0, "saddle_above_the_lowest_form_eV": 1.74}, {"between": "La2 and La2", "length_Å": 3.82, "direction": "in the ab plane", "saddle_above_the_lowest_form_eV": 1.96}, {"between": "La1 and La1", "length_Å": 3.89, "direction": "along c", "saddle_above_the_lowest_form_eV": 2.05}, {"between": "La1 and La2", "length_Å": 3.94, "saddle_above_the_lowest_form_eV": 2.36}], "energy_above_the_lowest_form_eV": {"La1": 0.0, "La2": 0.33}, "neighbours_of_the_moving_ion": {"at_the_limiting_saddle": "5 O at 2.35 to 2.62 Å, 2 more O at 2.90 to 3.20 Å and 2 Nb at 3.45 to 3.77 Å", "nearest_other_atom_there": "La at 3.53 Å", "nearest_O_when_it_is_on_its_lattice_site": "7 at 2.34 to 2.73 Å"}, "by_the_learned_potential_alone": {"barrier_without_size_correction_eV": 1.53, "energies_along_the_limiting_hop_without_size_correction_eV": [0.2, 0.44, 0.89, 1.53, 1.12, 0.8, 0.76, 0.47, 0.19], "limiting_hop_bows_by_Å": 0.3}}, "ground_state": {"method": "r²SCAN", "program": "dft", "energy_above_hull_meV_per_atom": 0, "magnetic_order": "none"}, "notes_on_the_results": {"notes": ["The supercell has 88 atoms and repeats every 10.9 Å, with the crystal's lattice held. The vacancy is made by removing La³⁺, against a uniform background charge, so no polaron goes with it. A real vacancy may take a lower charge than that. The lattice is r²SCAN's, and HSE06's own could give another barrier. PET-MAD was tried first, but didn't reach the saddle of a hop that might decide the barrier. The potential has no notion of charge, so its own energies may be those of another charge.", "In PET-OMat the perfect supercell is slightly unstable: relaxed from small random shifts, its atoms end up to 0.19 Å from their sites, and its energy falls by 2.0 meV per atom, or 0.17 eV in all. The hops are those of the distorted supercell, with one of each kind standing for the rest.", "As the potential relaxes it in this supercell, without DFT, the vacancy is lowest at La1. It is 0.19 eV higher at La2.", "The barrier isn't corrected for the strain between the defect and its periodic copies, which is often worth 0.1 eV. The potential's correction, from a cell of 264 atoms (15.6 Å), wasn't applied, since its energies, on structures that it relaxed and DFT didn't, shift there against each other by up to 0.51 eV, which is more than strain would explain, so the cell's size may matter more than usual. By a sum over point charges, the charge's interaction with its copies makes the barrier too high by about 1.6 eV divided by the static permittivity, which wasn't calculated.", "For comparison, r²SCAN by the DFT code puts the limiting saddle 1.74 eV above the same form of the vacancy, in the same supercell, where HSE06 has 1.74.", "On the vacancy as r²SCAN had relaxed it, HSE06 found forces of 0.19 eV/Å (rms), and took 1 step, which moved atoms by up to 0.05 Å. On the saddle as r²SCAN had relaxed it, HSE06 found forces of 0.21 eV/Å (rms), and took 1 step, which moved atoms by up to 0.09 Å."]}, "run_times": {"this_property": ["HSE06 single point, 18 runs: from 12 s (22 atoms, 8 k-points) to 93 s (87 atoms, 1 k-point, charged cell) on 16 vCPUs (AMD EPYC), summing to 21 min.", "r²SCAN single point, 25 runs: from 7 s (22 atoms, 8 k-points) to 75 s (87 atoms, 1 k-point, charged cell) on 4 vCPUs, summing to 21 min.", "The learned potential PET-MAD, relaxations and nudged elastic bands for a vacancy's hops (87 atoms, at least 4 paths, minima and saddles relaxed again with 263 atoms): 16 min on 16 vCPUs (AMD EPYC).", "The learned potential PET-OMat, relaxations and nudged elastic bands for a vacancy's hops (87 atoms, at least 5 paths, minima and saddles relaxed again with 263 atoms): 17 min on 16 vCPUs (AMD EPYC).", "The learned potential PET-OMat, finite-difference Hessian to precondition DFT's steps, 6 runs (87 atoms): 55 to 72 s each on 4 vCPUs (AMD EPYC), summing to 6.5 min.", "Together these used 16 vCPU-hours."]}}